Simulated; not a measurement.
{"formula": "C19H13N3", "space_group": "P-1", "property": "band gap", "method": {"name": "HSE06, without phonons or spin–orbit coupling, but for the values that name the coupling", "program": "dft", "known_error": ""}, "notes": ["Coordinates of k are in the reciprocal axes of the conventional cell."], "structure": {"cell": {"a": 6.301, "b": 7.823, "c": 14.771, "alpha": 103.61, "beta": 94.74, "gamma": 91.4}, "sites": [["C", "2i", -0.0044, 0.4114, 0.3347], ["C", "2i", 0.0828, 0.1149, 0.7625], ["C", "2i", 0.1, 0.7909, 0.5406], ["C", "2i", 0.1104, 0.2737, 0.4598], ["C", "2i", 0.1157, 0.8138, 0.2286], ["C", "2i", 0.1568, 0.3753, 0.3962], ["C", "2i", 0.2125, 0.652, 0.6648], ["C", "2i", 0.2451, 0.8127, 0.9097], ["C", "2i", 0.2594, 0.7535, 0.6027], ["C", "2i", 0.275, 0.6391, 0.9138], ["C", "2i", 0.2719, 0.2423, 0.525], ["C", "2i", 0.2803, 0.8073, 0.2972], ["C", "2i", 0.3847, 0.1012, 0.8833], ["C", "2i", 0.3722, 0.3413, 0.1359], ["C", "2i", 0.406, 0.9097, 0.8823], ["C", "2i", 0.4028, 0.1682, 0.1409], ["C", "2i", 0.4143, 0.2209, 0.5819], ["C", "2i", 0.4274, 0.7961, 0.3543], ["C", "2i", 0.4666, 0.5622, 0.8912], ["H", "2i", 0.0315, 0.4919, 0.287], ["H", "2i", 0.0972, 0.873, 0.9295], ["H", "2i", 0.1365, 0.8681, 0.4914], ["H", "2i", 0.1603, 0.0482, 0.7026], ["H", "2i", 0.151, 0.5661, 0.9375], ["H", "2i", 0.2221, 0.4009, 0.1519], ["H", "2i", 0.3181, 0.4279, 0.3974], ["H", "2i", 0.2774, 0.0926, 0.1621], ["H", "2i", 0.3375, 0.6216, 0.7127], ["H", "2i", 0.4209, 0.8045, 0.6023], ["H", "2i", 0.4161, 0.1827, 0.9544], ["H", "2i", 0.4952, 0.4293, 0.8969], ["H", "2i", 0.4988, 0.143, 0.8406], ["N", "2i", 0.0418, 0.2294, 0.912], ["N", "2i", 0.1325, 0.7445, 0.1348], ["N", "2i", 0.1734, 0.1447, 0.8506]], "relaxed_in": "r²SCAN+rVV10", "starting_structure": "a measured one from the Crystallography Open Database"}, "values": {"band_gap_eV": 3.63, "gap_type": "indirect", "valence_top_at": "zone-boundary point k = (0.5, −0.5, 0)", "conduction_bottom_at": "Γ", "least_direct_gap_eV": 3.68, "least_direct_gap_at": "Γ", "band_gap_with_spin_orbit_eV": 3.63}, "ground_state": {"method": "r²SCAN+rVV10", "program": "dft", "energy_above_hull_meV_per_atom": 326, "band_gap_eV": 2.96, "magnetic_order": "none"}, "notes_on_the_results": {"notes": ["Spin–orbit coupling doesn't change the gap in r²SCAN on this structure, and so is taken not to change HSE06's.", "The remaining notes are on the crystal's structure and ground state.", "Its volume ends 6% smaller than in the measured structure from which it began. The calculation leaves out thermal and zero-point expansion."]}, "run_times": {"this_property": ["HSE06 single point with band energies (70 atoms, 18 k-points, bands at 7 k-points): 77 s on 32 vCPUs (Intel Xeon).", "r²SCAN single point, 2 runs (70 atoms): 9 s (18 k-points) and 17 s (60 k-points) on 16 vCPUs (AMD EPYC).", "r²SCAN single point with band energies, 2 runs (70 atoms, 18 k-points): 11 s (bands at 31 k-points) and 32 s (bands at 82 k-points) on 16 vCPUs (AMD EPYC).", "r²SCAN+SOC single point with band energies (70 atoms, 18 k-points, with a search for the band edges over many further k-points): 32 s on 16 vCPUs (AMD EPYC).", "Together these used 68 vCPU-minutes.", "Of these, the runs added for a study of the band edges with spin–orbit coupling (methods run: r²SCAN, r²SCAN+SOC) used 27 vCPU-minutes.", "A calculation may also rest on runs that weren't added for it."]}}